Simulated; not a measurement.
{"formula": "Nb6C2N", "space_group": "P-3m1", "property": "plasma frequency and Fermi velocity", "method": {"name": "r²SCAN", "program": "The DFT code and BoltzTraP2 26.3.1", "known_error": "In our tests on 28 metals, its plasma frequencies missed the measured ones by 13% in the median and were mostly too high, most of all in the magnets Fe and FeSn, at 1.7 and 2.6 times the measured."}, "notes": ["BoltzTraP2 interpolated the bands from 212 irreducible k-points. The sums over the Fermi surface are at 300 K, without spin–orbit coupling. The plasma frequency is Drude's, unscreened. All electrons are taken to have one mean free path λ, which isn't calculated. Correlations that make electrons heavier are left out."], "structure": {"cell": {"a": 9.357, "c": 4.932}, "sites": [["Nb", "6i", 0.112, 0.888, 0.2508], ["Nb", "6i", 0.2222, 0.7778, 0.7479], ["Nb", "6i", 0.4454, 0.5546, 0.2523], ["C", "6g", 0.3327, 0, 0], ["N", "1a", 0, 0, 0], ["N", "2d", "1/3", "2/3", 0.5026]], "relaxed_in": "r²SCAN", "starting_structure": "a calculated one from the Alexandria database"}, "values": {"plasma_frequency_eV": 2.32, "rms_fermi_velocity_1e5_m_per_s": 2.95, "resistivity_times_mean_free_path_1e-16_ohm_m2": 29.5, "lowest_plasma_frequency_eV": 1.89, "highest_plasma_frequency_eV": 3.01, "resistivity_times_mean_free_path_along_best_axis_1e-16_ohm_m2": 18.6, "resistivity_times_mean_free_path_along_worst_axis_1e-16_ohm_m2": 41.6}, "ground_state": {"method": "r²SCAN", "program": "dft", "energy_above_hull_meV_per_atom": 5, "magnetic_order": "none"}, "notes_on_the_results": {"notes": ["The plasma frequency is 1.89 eV in the ab plane and 3.01 along c, with a root mean square of 2.32. On their own k-mesh, these sums have 0.33 states per eV and atom at the Fermi level.", "The resistivity times λ is 41.6 × 10⁻¹⁶ Ω m² in the ab plane and 18.6 along c, with a harmonic mean of 29.5."]}, "run_times": {"this_property": ["r²SCAN single point with band energies, 5 runs (27 atoms, 180 k-points): from 11 s (bands at 38 k-points) to 44 s (bands at 320 k-points) on 16 vCPUs, summing to 2.6 min.", "BoltzTraP2, band interpolation and Boltzmann transport, 3 runs (27 atoms): from 3 s (11 bands, 38 irreducible k-points) to 3 s (11 bands, 212 irreducible k-points) on 4 vCPUs (AMD EPYC), summing to 9 s.", "Together these used 42 vCPU-minutes."]}}